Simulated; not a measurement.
{"formula": "IrPtBi4", "space_group": "P2/m", "property": "Bader charges", "method": {"name": "r²SCAN+rVV10, with Bader's analysis of the density", "program": "our DFT code", "known_error": "In our tests on over 100 crystals, our DFT code's and VASP's mean charges of an element differed by 0.01 e in the median, and by about 0.3 e at most, in perchlorates, where our DFT code's match a calculation with all the electrons."}, "notes": ["A Bader charge is not an oxidation state: in a salt it's usually smaller, and in an alloy it also counts how the atoms share the space.", "Our own script averages the atoms' charges, and gives any maximum of the density on a bond between two like atoms of a non-metal or metalloid to those atoms.", "Electrons between the atoms, as in an electride, count as an atom's unless the density has a maximum there.", "The values leave out spin–orbit coupling."], "values": {"mean_charges_e": {"Ir": -0.88, "Pt": -0.88, "Bi": 0.44}, "mean_basin_volumes_Å3": {"Ir": 23.2, "Pt": 23.7, "Bi": 27.1}}, "structure": {"cell": {"a": 5.779, "b": 3.953, "c": 6.794, "beta": 90.29}, "sites": [["Ir", "1a", 0, 0, 0], ["Pt", "1f", 0, 0.5, 0.5], ["Bi", "2m", 0.2699, 0, 0.6716], ["Bi", "2n", 0.2669, 0.5, 0.1615]], "relaxed_in": "r²SCAN+rVV10", "starting_structure": "a calculated one from the Alexandria database"}, "ground_state": {"method": "r²SCAN+rVV10", "program": "our DFT code", "energy_above_hull_meV_per_atom": 110, "magnetic_order": "none"}, "run_times": {"this_property": ["Our DFT code, r²SCAN+rVV10 single point with Bader charges (6 atoms, 540 k-points): 11 s on 16 vCPUs (AMD EPYC)."]}}